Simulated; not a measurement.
{"formula": "La6ScZn2", "space_group": "C2/m", "property": "plasma frequency and Fermi velocity", "method": {"name": "r²SCAN", "program": "The DFT code and BoltzTraP2 26.3.1", "known_error": "In our tests on 28 metals, its plasma frequencies missed the measured ones by 13% in the median and were mostly too high, most of all in the magnets Fe and FeSn, at 1.7 and 2.6 times the measured."}, "notes": ["BoltzTraP2 interpolated the bands from 4233 irreducible k-points. The sums over the Fermi surface are at 300 K, without spin–orbit coupling. The plasma frequency is Drude's, unscreened. All electrons are taken to have one mean free path λ, which isn't calculated. Correlations that make electrons heavier are left out.", "These are the figures of the magnetic order that is given, and can change much with that order."], "caution": "The crystal's structure or ground state is in some doubt; see the notes after the results.", "structure": {"cell": {"a": 12.996, "b": 3.721, "c": 12.044, "beta": 108.52}, "sites": [["La", "4i", 0.0379, 0, 0.3221], ["La", "4i", 0.3079, 0, 0.3976], ["La", "4i", 0.3174, 0, 0.1227], ["Sc", "2a", 0, 0, 0], ["Zn", "4i", 0.3646, 0, 0.8328]], "relaxed_in": "r²SCAN", "starting_structure": "a calculated one from the Alexandria database"}, "values": {"plasma_frequency_eV": 2.54, "rms_fermi_velocity_1e5_m_per_s": 2.61, "resistivity_times_mean_free_path_1e-16_ohm_m2": 21.4, "lowest_plasma_frequency_eV": 2.27, "highest_plasma_frequency_eV": 2.73, "resistivity_times_mean_free_path_along_best_axis_1e-16_ohm_m2": 19.5, "resistivity_times_mean_free_path_along_worst_axis_1e-16_ohm_m2": 25.0, "spin_polarisation_of_current_percent": 4}, "ground_state": {"method": "r²SCAN", "program": "dft", "energy_above_hull_meV_per_atom": 38, "magnetic_order": "ferrimagnetic", "kind_of_order_is_decided_in_this_method": false}, "notes_on_the_results": {"notes": ["The plasma frequency is 2.73 eV along b, 2.60 at 14° from a and 2.27 at 14° from the normal to the ab plane, with a root mean square of 2.54.", "The resistivity times λ is 19.5 × 10⁻¹⁶ Ω m² along b, 20.5 at 16° from a and 25.0 at 16° from the normal to the ab plane, with a harmonic mean of 21.4.", "The mean plasma frequency is 1.83 eV for the majority spin and 1.76 eV for the minority spin, which add in squares. In these sums the two spins have 0.61 and 0.50 states per eV and atom, with root-mean-square velocities of 2.55 and 2.69 × 10⁵ m/s. With one relaxation time, the current's spin polarisation is 4%, in favour of the majority spin.", "The remaining notes are on the crystal's structure and ground state.", "The magnetic order is undecided, since a rougher run with opposed spins, which are slight within the atomic spheres, ended near or below parallel spins and wasn't followed up. DFT often gives a metal weak moments that the real one lacks, so this one's may not be real."]}, "run_times": {"this_property": ["r²SCAN single point with band energies, 13 runs (9 atoms, 400 k-points, spin-polarised): from 79 s (bands at 96 k-points) to 2.7 min (bands at 1,058 k-points) on 16 vCPUs, summing to 27 min.", "BoltzTraP2, band interpolation and Boltzmann transport, 4 runs (9 atoms, 17 bands): from 5 s (96 irreducible k-points) to 15 s (1,564 irreducible k-points) on 4 vCPUs (AMD EPYC), summing to 31 s.", "BoltzTraP2, band interpolation and Boltzmann transport (9 atoms, 17 bands, 4,233 irreducible k-points): 71 s on 32 vCPUs (AMD EPYC).", "Together these used 7.8 vCPU-hours."]}}